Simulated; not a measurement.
{"formula": "GaSiP3", "space_group": "Pnma", "property": "Bader charges", "method": {"name": "r²SCAN, with Bader's analysis of the density", "program": "our DFT code", "known_error": "In our tests on over 100 crystals, our DFT code's and VASP's mean charges of an element differed by 0.01 e in the median, and by about 0.3 e at most, in perchlorates, where our DFT code's match a calculation with all the electrons."}, "notes": ["Sites are numbered by element in the order of the structure's list, and are given only where an element's atoms differ by 0.05 e or more.", "A Bader charge is not an oxidation state: in a salt it's usually smaller, and in an alloy it also counts how the atoms share the space.", "Our own script averages the atoms' charges, and gives any maximum of the density on a bond between two like atoms of a non-metal or metalloid to those atoms.", "Electrons between the atoms, as in an electride, count as an atom's unless the density has a maximum there."], "caution": "The crystal's structure or ground state is in some doubt; see the notes after the results.", "structure": {"cell": {"a": 5.83, "b": 9.997, "c": 6.263}, "sites": [["Ga", "4a", 0, 0, 0], ["Si", "4c", 0.0047, 0.25, 0.4286], ["P", "4c", 0.1165, 0.25, 0.0873], ["P", "8d", 0.1089, 0.0608, 0.6013]], "relaxed_in": "r²SCAN", "starting_structure": "a calculated one from the Alexandria database"}, "values": {"mean_charges_e": {"Ga": 0.97, "Si": 2.07, "P": -1.01}, "charges_of_unlike_sites_e": {"P1": -1.39, "P2": -0.82}, "mean_basin_volumes_Å3": {"Ga": 12.8, "Si": 8.6, "P": 23.3}}, "ground_state": {"method": "r²SCAN", "program": "our DFT code", "energy_above_hull_meV_per_atom": 103, "magnetic_order": "none"}, "notes_on_the_results": {"notes": ["The remaining notes are on the crystal's structure and ground state.", "The ground state's bands, in r²SCAN, touch or overlap only slightly, and that functional can close a real gap."]}, "run_times": {"this_property": ["Our DFT code, r²SCAN single point with Bader charges (20 atoms, 96 k-points): 33 s on 4 vCPUs (AMD EPYC)."]}}